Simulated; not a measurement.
{"title": "Selective deposition: binding and first reactions of Ru(PhEt)(Et-chd) [(1-ethyl-1,4-cyclohexadiene)(ethylbenzene)ruthenium] on bare Ru(0001)", "notation": "A star marks what is bound to the surface. PhEt is ethylbenzene and Et-chd is 1-ethyl-1,4-cyclohexadiene.", "series": [{"series": "Selective deposition: Ru(PhEt)(Et-chd) [(1-ethyl-1,4-cyclohexadiene)(ethylbenzene)ruthenium] on each surface", "what_changes": "the surface"}, {"series": "Selective deposition: each precursor on bare Ru(0001)", "what_changes": "the precursor"}], "method": {"slab": "The slab was cut from the bulk crystal, with 4 atomic layers. The lowest 2 are held at the bulk's places. For this record DFT relaxed all but the 32 held atoms of the slab's 64 (Ru₆₄), in a periodic cell of 10.79 by 10.79 Å at 120° (1.01 nm²) that is 30 Å high.", "dft": "Plane-wave PAW DFT, with a cutoff of 510 eV (around which the plane waves fade out), a 3×3 mesh of k-points shifted from Γ by 0.5 and 0.5 of a step, Gaussian smearing of 0.2 eV and a dipole correction. Each gas is one molecule in a box, at the same cutoff. Structures were converged on r²SCAN+rVV10's own forces, to 0.03 eV/Å unless a doubt says otherwise, by our optimiser, in which a learned potential only chooses the next point. Each energy is then a single point with a search for lower electronic states, magnetic ones included. The values in optB88-vdW, rev-vdW-DF2 and RPBE are such single points on r²SCAN+rVV10's structures, and not those methods' own minima or saddles. RPBE has no dispersion term, so can put a state that dispersion binds, as it does a large adsorbed molecule, far too high.", "search_for_poses": "Poses of the whole molecule were proposed by the learned potential PET-MAD-S 1.6.0 and another learned potential, from 240 starts and by brief heating. DFT relaxed 6 of the lowest. The bound state is the lowest that stayed whole, of those and of the reactions' own starts, and a lower one may exist.", "search_for_reactions": "The sorts of reaction were chosen by rule, from the molecule's groups and the face's sites. Each was searched with the potential PET-MAD (PET-MAD-S 1.6, learned from r²SCAN without spin), with D3(BJ) added, from many docked starts at a few sites of each kind and from the lowest poses, by climbing from half-made bonds and by driving them. DFT followed the likeliest paths of the likeliest sorts, going by their tops and by how firmly their products are held. A product is its own path's, where one was joined, and a lower one may lie at another site. A saddle has a negative curvature in DFT, and was followed down on both sides. No barrier was searched for between the gas, the bound state and a path's own start. A lower path, or another reaction altogether, may exist.", "warnings": "The optimiser's points go through the program's interface for dynamics, which can warn of a trajectory's energy whenever the search jumps to an unrelated structure. A real change of electronic state at a given structure shows against its single point, and is then listed as a doubt.", "states": "All of these are r²SCAN+rVV10's, unless a key names another method. An atom's number is its place in the cell, and a bonded neighbour is any atom within about 1.3 times the sum of the covalent radii, which at a saddle can be a mere contact. Energies count from the surface before the step, with any arriving gas far away. An imaginary wavenumber is from DFT's curvature along a direction that the optimiser's model gave, so its size is a lower limit. Where a molecule has no bound empty level, its LUMO is a state of its box. A d band's centre is taken from 10 eV below the Fermi level to 5 eV above. The dipole is the whole cell's, and is positive where its positive end is on top. Lists of vibrations hold the other atoms still, and so can give a smaller imaginary one. Positions are those of the molecule and the atoms that hold it, with the vacuum along +z."}, "known_errors": ["This method's transition states missed our check against measurements: r²SCAN+rVV10 put 18 of 19, mostly of small molecules on silicon and metals, lower against the gas than experiments do, and was off by 0.38 eV on average (76% of their mean size, or 3.7 decades in a rate at 250 °C), and rev-vdW-DF2 by 0.30 eV (59%). A second check judged r²SCAN+rVV10's mean errors by pass marks that we fixed beforehand. Its measurements are mostly of small molecules, and its desorptions mostly of weakly bound ones, near 200 K. The 55 free-energy barriers to desorption from metals were 22% off, mostly too high, which passes, but is no better than guessing one value for all (rev-vdW-DF2 was 30% off, mostly too low, and misses). Without Au and Ag r²SCAN+rVV10's error is 32%, which would miss. The 31 on bare oxides and graphite were 18% off, which passes (rev-vdW-DF2 was 29% off, and misses). The 20 prefactors of desorption were 1.5 decades off, mostly too high, which only just passes, but is no better than guessing one value for all. The 16 free-energy barriers to a first reaction on metals were 26% off, mostly too low, which misses (rev-vdW-DF2 was 26% off, mostly too low, and misses). The 14 free-energy barriers to a layer's decomposition on metals were 51% off, mostly too high, which misses, and is no better than guessing one value for all (rev-vdW-DF2 was 50% off, and misses). The worst was four times too high, in a perfect layer that left its fragments no free site, and 3 more layers gave no value. The 10 chances that a precursor reacts at a collision were 4.2 decades off, too high in 8, which misses, and is no better than guessing one value for all (rev-vdW-DF2 was 4.0 decades off, too high in 8, and misses). About half of those references are our estimates from the dose that saturates a face, whereas the calculation is for its best site. The 12 chances that H₂ or CH₄ reacts at a collision with a metal were 1.6 decades off, too high in 12, which passes (rev-vdW-DF2 was 1.0 decades off, too high in 10, and passes). The 43 full layers' densities were 27% off, which misses. On metals the outcome was right for 42 of 43 molecules that react on heating, and 18 of 27 that leave whole, which misses. Another 5 of its slowest cases hadn't ended. No rate was checked for a precursor of Mo, Ru or Hf, on a native oxide, or for any precursor on a layer.", "In r²SCAN+rVV10, 39 bound states moved by 0.02 eV on average (1% of the binding), and by 0.2 eV at most. The tops of 34 fastest reactions moved by 0.11 eV (11% of the barrier): four were lower by 0.1 to 0.5 eV, and three were higher, the worst by 0.8 and 1.2 eV. Once a slower reaction's top fell by 0.5 eV, which made it the fastest. Both searches share their potentials and their rules for sites, so they can miss the same path.", "Outside the rates, energies are electronic ones, extrapolated to no smearing, with no zero-point, thermal or entropy terms and no spin–orbit coupling. They hold for this slab and coverage, and the slab's size wasn't varied for this case.", "The face is one ideal slab, without steps, defects or impurities other than any that its description names, and it carries one such molecule in each cell.", "These are calculated steps on ideal slabs, and no forecast of whether or where a film grows, even where the methods agree. A rule that we built on such steps called 22 of 50 published cases of selective deposition rightly (44%), where always saying “no selectivity” gets 25."], "doubts": ["Some of these results are doubtful; see the notes after them."], "binding": {"value": {"quantity": "adsorption energy, which is negative where it binds. With its sign turned it's the barrier to desorption, if none lies in the way of adsorption", "eV": {"r²SCAN+rVV10": -3.4, "optB88-vdW": -2.79, "rev-vdW-DF2": -2.82, "RPBE": 0.35}, "agreement": "The slab's 3 methods with dispersion agree on the sign, and span 0.61 eV, or 18% of r²SCAN+rVV10's value. RPBE, without dispersion, has the opposite sign to r²SCAN+rVV10."}, "relaxed_poses_above_the_lowest_in_r²SCAN+rVV10_eV": "0.00, 1.02, 1.05, 1.25, 1.34, 1.35. These are the relaxations' own energies, before any search for a lower magnetic state.", "held_by": "4 bonds between its Ru and the face's Ru and 4 bonds between its C and the face's Ru", "shortest_distances_Å": {"its Ru to the face's Ru": 2.38, "its C to the face's Ru": 2.14}, "its_most_stretched_bond": "Ru–C, by 91%", "states": {"the surface alone": {"bonded_neighbours_Å": {"Ru51": "9 Ru at 2.57 to 2.70", "Ru56": "9 Ru at 2.57 to 2.70"}, "bader_charges_e": {"Ru51": -0.06, "Ru56": -0.06}, "work_function_eV": 5.15, "d_band_centres_from_the_fermi_level_eV": {"Ru51": -1.65, "Ru56": -1.65}, "dipole_e_Å": 0.02}, "the free molecule": {"bonded_neighbours_Å": {"Ru65": "10 C at 2.15 to 2.27"}, "bader_charges_e": {"Ru65": 0.64}, "homo_lumo_gap_eV": {"r²SCAN+rVV10": 3.07}}, "the bound molecule": {"bonded_neighbours_Å": {"Ru51": "10 Ru at 2.38 to 3.00", "Ru56": "10 Ru at 2.43 to 3.00", "Ru65": "C90 2.14, C89 2.18, C73 2.20, C72 2.31, Ru51 2.38, Ru56 2.43, Ru55 2.85, Ru52 3.05"}, "bader_charges_e": {"Ru51": 0.03, "Ru56": -0.07, "Ru65": 0.33, "sum over the atoms from the gas": -0.54}, "work_function_eV": 3.41, "dipole_e_Å": 0.97}}, "vibrations": {"method": "r²SCAN+rVV10, harmonic, with imaginary wavenumbers written as negative", "moving_atoms": "C16H22Ru", "zero_point_energy_less_the_reactants_eV": -0.23, "wavenumbers_per_cm": [3142, 3111, 3102, 3095, 3095, 3094, 3088, 3051, 3041, 3038, 3038, 3018, 2995, 2974, 2968, 2952, 2946, 2930, 2878, 2595, 2591, 2569, 1711, 1497, 1494, 1492, 1475, 1470, 1468, 1453, 1430, 1420, 1395, 1388, 1386, 1382, 1372, 1362, 1348, 1342, 1332, 1316, 1300, 1297, 1293, 1269, 1220, 1208, 1195, 1192, 1169, 1158, 1137, 1113, 1110, 1108, 1074, 1065, 1058, 1054, 1042, 995, 971, 969, 959, 953, 943, 932, 912, 910, 869, 841, 835, 817, 803, 788, 780, 774, 756, 716, 711, 682, 595, 575, 570, 529, 524, 510, 466, 454, 412, 396, 367, 363, 354, 320, 311, 266, 261, 250, 241, 233, 220, 200, 181, 174, 151, 127, 122, 99, 95, 92, 75, 63, 58, 32, 20]}, "positions_Å": "Ru50 -0.03 3.11 12.36; Ru51 -1.46 5.34 12.29; Ru54 2.70 3.15 12.33; Ru55 1.41 5.46 12.44; Ru56 0.04 7.93 12.35; Ru65 -0.59 6.47 14.19; C66 3.16 7.16 15.37; C67 3.32 5.69 15.04; C68 2.07 4.96 14.57; C69 2.33 3.49 14.41; C70 1.16 2.63 14.33; C71 -0.15 3.17 14.57; C72 -0.25 4.45 15.25; C73 0.86 5.30 15.34; H74 4.13 7.66 15.45; H75 2.58 7.70 14.60; H76 2.63 7.31 16.31; H77 3.71 5.16 15.92; H78 4.18 5.55 14.32; H79 3.19 3.08 14.93; H80 1.30 1.56 14.53; H81 -0.94 2.45 14.80; H82 -1.08 4.56 15.94; H83 0.97 5.95 16.20; C84 -1.59 3.83 18.71; C85 -2.65 4.94 18.71; C86 -2.65 5.74 17.44; C87 -3.58 5.55 16.49; C88 -3.64 6.29 15.20; C89 -2.50 7.24 14.94; C90 -1.47 7.39 15.92; C91 -1.56 6.75 17.28; H92 -1.58 3.30 19.67; H93 -1.79 3.10 17.92; H94 -0.58 4.23 18.55; H95 -2.47 5.61 19.55; H96 -3.63 4.49 18.86; H97 -4.36 4.82 16.65; H98 -4.59 6.83 15.10; H99 -3.70 5.50 14.40; H100 -2.81 8.19 14.43; H101 -0.90 8.32 15.89; H102 -0.60 6.31 17.58; H103 -1.73 7.55 18.03"}, "reactions": [{"sort": "scission of its Ru–Et-chd bond", "equation": "Ru(PhEt)(Et-chd) → Ru(PhEt)* + Et-chd*", "outcome": "DFT joined no sound path from the reactants to the product. A further search near the proposed top found a saddle.", "doubts": ["Some of these results are doubtful; see the notes after them."], "values": [{"quantity": "barrier, from the bound molecule to the highest saddle", "eV": {"r²SCAN+rVV10": 1.29, "optB88-vdW": 0.97, "rev-vdW-DF2": 1.16, "RPBE": 0.41}, "agreement": "The slab's 3 methods with dispersion span 0.32 eV, or 25% of r²SCAN+rVV10's value."}, {"quantity": "energy of the highest saddle, from the reactants apart", "eV": {"r²SCAN+rVV10": -2.11, "optB88-vdW": -1.82, "rev-vdW-DF2": -1.66, "RPBE": 0.76}, "agreement": "The slab's 3 methods with dispersion agree on the sign, and span 0.45 eV, or 21% of r²SCAN+rVV10's value. RPBE, without dispersion, has the opposite sign to r²SCAN+rVV10."}, {"quantity": "reaction energy with all the products on the surface, from the reactants apart", "eV": {"r²SCAN+rVV10": -4.92, "optB88-vdW": -4.24, "rev-vdW-DF2": -4.2, "RPBE": -0.87}, "agreement": "The slab's 3 methods with dispersion agree on the sign, and span 0.72 eV, or 15% of r²SCAN+rVV10's value. RPBE, without dispersion, has the same sign as r²SCAN+rVV10."}], "states": [{"state": "the saddle", "lengths_Å": {"Ru65–C86": 2.14, "Ru65–C87": 2.86, "Ru65–C89": 2.68, "Ru65–C90": 2.32, "Ru65–Ru55": 2.62, "C87–Ru55": 2.16}, "imaginary_wavenumber_per_cm": 103, "bonded_neighbours_Å": {"Ru55": "C87 2.16, 10 Ru at 2.59 to 2.86", "Ru65": "C86 2.14, C90 2.32, Ru51 2.40, Ru56 2.54, Ru55 2.62", "C86": "C87 1.49, C85 1.51, C91 1.55, Ru65 2.14", "C87": "H97 1.15, C86 1.49, C88 1.53, Ru55 2.16", "C89": "H100 1.09, C90 1.37, C88 1.51", "C90": "H101 1.08, C89 1.37, C91 1.50, Ru65 2.32"}, "bader_charges_e": {"Ru55": 0.13, "Ru65": 0.27, "C86": -0.1, "C87": -0.18, "C89": -0.09, "C90": -0.12}, "work_function_eV": 3.17, "dipole_e_Å": 1.11}, {"state": "the surface after the step", "is": "a minimum", "energy_eV": -4.92, "lengths_Å": {"Ru65–C86": 5.28, "Ru65–C87": 4.99, "Ru65–C89": 5.14, "Ru65–C90": 5.1, "Ru65–Ru56": 3.76, "C87–Ru56": 4.08}, "bonded_neighbours_Å": {"Ru56": "9 Ru at 2.55 to 2.72", "Ru65": "C69 2.25, C72 2.26, C70 2.27, C71 2.28, C68 2.29, C73 2.30, Ru63 2.46, Ru51 2.49, Ru52 2.60", "C86": "C87 1.42, C91 1.51, C85 1.52, Ru57 2.19", "C87": "H97 1.09, C86 1.42, C88 1.50, Ru57 2.20", "C89": "H100 1.09, C90 1.42, C88 1.50, Ru60 2.19", "C90": "H101 1.09, C89 1.42, C91 1.51, Ru60 2.18"}, "bader_charges_e": {"Ru56": 0.03, "Ru65": 0.24, "C86": -0.09, "C87": -0.14, "C89": -0.13, "C90": -0.12, "sum over the atoms from the gas": -0.43}, "work_function_eV": 3.27, "dipole_e_Å": 1.05, "other_bonds_since_the_reactants": "Ru51–Ru65, Ru52–Ru65, Ru57–C86, Ru57–C87, Ru60–C89, Ru60–C90, Ru61–H99 and Ru63–Ru65 formed"}], "vibrations_at_its_top": {"method": "r²SCAN+rVV10, harmonic, with imaginary wavenumbers written as negative", "moving_atoms": "C16H22Ru", "zero_point_energy_less_the_reactants_eV": -0.16, "wavenumbers_per_cm": [3185, 3159, 3140, 3137, 3109, 3096, 3095, 3093, 3093, 3089, 3083, 3058, 3058, 3019, 3017, 3015, 3010, 2908, 2879, 2670, 2633, 2433, 1621, 1594, 1523, 1511, 1500, 1489, 1486, 1481, 1478, 1478, 1464, 1443, 1392, 1380, 1370, 1359, 1348, 1344, 1336, 1336, 1305, 1296, 1277, 1268, 1224, 1204, 1195, 1192, 1160, 1159, 1152, 1125, 1118, 1110, 1092, 1075, 1051, 1046, 1038, 1020, 1014, 990, 987, 983, 979, 973, 951, 926, 910, 894, 885, 877, 854, 791, 787, 779, 759, 746, 719, 713, 653, 630, 597, 563, 535, 502, 475, 462, 415, 394, 363, 343, 334, 311, 262, 243, 238, 233, 181, 167, 157, 148, 132, 112, 102, 83, 71, 64, 60, 50, 43, 31, 25, -12, -118]}, "positions_Å": {"the saddle": "Ru51 -1.39 5.39 12.34; Ru55 1.45 5.42 12.40; Ru56 -0.02 7.88 12.38; Ru60 2.72 7.83 12.29; Ru65 -0.21 6.20 14.27; C66 0.97 7.80 19.80; C67 -0.37 8.51 19.61; C68 -0.98 8.20 18.27; C69 -1.83 7.10 18.11; C70 -2.36 6.78 16.87; C71 -2.01 7.54 15.75; C72 -1.17 8.64 15.89; C73 -0.66 8.96 17.15; H74 0.85 6.71 19.72; H75 1.69 8.11 19.04; H76 1.40 8.02 20.78; H77 -0.23 9.59 19.70; H78 -1.06 8.21 20.40; H79 -2.10 6.50 18.98; H80 -3.03 5.94 16.75; H81 -2.51 7.35 14.80; H82 -0.94 9.26 15.03; H83 -0.01 9.83 17.26; C84 3.64 7.61 16.16; C85 2.51 7.58 15.12; C86 1.79 6.27 15.04; C87 2.45 5.16 14.30; C88 2.06 3.82 14.90; C89 0.59 3.83 15.24; C90 0.15 4.81 16.09; C91 1.18 5.87 16.41; H92 4.19 8.55 16.09; H93 3.24 7.52 17.17; H94 4.34 6.79 15.99; H95 3.07 7.81 14.17; H96 1.82 8.41 15.28; H97 3.59 5.28 14.32; H98 2.64 3.64 15.82; H99 2.30 2.91 14.29; H100 -0.03 2.97 15.00; H101 -0.78 4.74 16.64; H102 0.74 6.73 16.91; H103 1.97 5.48 17.07", "the surface after the step": "Ru55 1.33 5.42 12.29; Ru57 1.30 10.13 12.46; Ru60 2.67 7.74 12.45; Ru61 4.07 10.14 12.29; Ru65 -2.77 6.08 14.21; C66 0.36 4.05 16.21; C67 -1.13 3.76 16.17; C68 -2.03 4.96 16.07; C69 -3.44 4.78 15.93; C70 -4.31 5.89 15.86; C71 -3.80 7.20 15.90; C72 -2.40 7.39 16.02; C73 -1.53 6.28 16.14; H74 0.67 4.59 15.30; H75 0.64 4.63 17.09; H76 0.93 3.11 16.22; H77 -1.42 3.18 17.05; H78 -1.33 3.12 15.30; H79 -3.85 3.78 15.87; H80 -5.37 5.72 15.72; H81 -4.45 8.06 15.78; H82 -1.99 8.40 16.00; H83 -0.47 6.44 16.21; C84 -0.18 10.73 16.71; C85 -0.21 10.66 15.18; C86 0.92 9.83 14.59; C87 2.19 10.46 14.45; C88 3.46 9.70 14.74; C89 3.36 8.23 14.47; C90 2.10 7.58 14.54; C91 0.88 8.37 14.96; H92 -0.94 11.43 17.07; H93 -0.38 9.77 17.18; H94 0.79 11.08 17.07; H95 -0.15 11.68 14.78; H96 -1.19 10.28 14.85; H97 2.24 11.52 14.70; H98 3.75 9.88 15.79; H99 4.37 10.17 14.24; H100 4.25 7.65 14.74; H101 2.09 6.54 14.86; H102 -0.05 7.91 14.56; H103 0.77 8.28 16.05"}, "notes_on_the_results": {"doubts": ["Its saddle is that of one stage of the reaction, and wasn't joined to the reactants and the product, so a higher one may lie on the way.", "In the surface after the step the molecule comes within 2.1 Å of its periodic image, so the values are those of a crowded layer."]}}], "other_sorts_that_were_searched": [{"sort": "scission of one of its C–H bonds", "equation": "Ru(PhEt)(Et-chd) → C₁₆H₂₁Ru* + H*, by C–H scission", "outcome": "The potential ranked it behind those above, so DFT didn't follow it."}, {"sort": "scission of its Ru–PhEt bond", "equation": "Ru(PhEt)(Et-chd) → Ru(Et-chd)* + PhEt*", "outcome": "In DFT its product fell back, with no barrier."}], "rates": {"about": "Rates are by transition-state theory, from each named method's energies on r²SCAN+rVV10's structures, with a value for each temperature. The spread is the range of the methods' logarithms. rev-vdW-DF2 and optB88-vdW are close kin, so their agreement shows little. Gases are ideal, with their translation, rigid rotation, symmetry number and spin. Calculated vibrations are r²SCAN+rVV10's harmonic ones, of the whole molecule and of the surface's light atoms that it engages. A small imaginary one counts as real, and any under 50 cm⁻¹ is raised to that. Every site is taken to cover 0.2 nm², to match the calculated one, to ignore its neighbours and to trap each molecule that strikes it while it's empty. Desorption follows from that by detailed balance. “At once” marks a constant over kT/h, about 10¹³ s⁻¹, where this theory fails and no spread is given. A reaction's rate is how fast an unreacted site is converted for good, if that were its only reaction. A product can fall back until its by-product leaves, or until a further step uses it up, which is assumed to take a second. Only the time that a site spends unreacted is counted, so a rate can exceed that step's. The rate includes the wait for a molecule, so it can't exceed the collisions, and methods that all reach that limit may still differ on the barrier. Tunnelling, other conformers and a weakly bound molecule's free gliding are left out, so the spread isn't the whole error. These are single steps on an ideal face, and not rates of growth.", "celsius": [150, 250, 350, 450], "gas_pressure_Pa": 10, "log10_collisions_with_a_site_per_second": [4.2, 4.1, 4.1, 4.0], "the_whole_molecule": {"vibrations": "calculated", "entropy_of_adsorption_J_per_mol_K_at_250_C_and_1_bar": -204, "desorption": {"log10_prefactor_per_second_at_250_C": 18.6, "arrhenius_activation_energy_eV_at_250_C": {"r²SCAN+rVV10": 3.51, "rev-vdW-DF2": 2.93, "optB88-vdW": 2.9}, "log10_rate_constant_per_second": {"r²SCAN+rVV10": [-23.3, -15.2, -9.8, -6.0], "rev-vdW-DF2": [-16.3, -9.6, -5.1, -1.9], "optB88-vdW": [-16.0, -9.3, -4.9, -1.7], "spread": [7.3, 5.9, 4.9, 4.3]}}, "log10_share_of_sites_taken_if_it_did_not_react": {"r²SCAN+rVV10": [0.0, 0.0, 0.0, 0.0], "rev-vdW-DF2": [0.0, 0.0, 0.0, 0.0], "optB88-vdW": [0.0, 0.0, 0.0, 0.0], "spread": [0.0, 0.0, 0.0, 0.0]}}, "reactions": [{"equation": "Ru(PhEt)(Et-chd) → Ru(PhEt)* + Et-chd*", "vibrations": "calculated", "over_its_transition_state_from_the_bound_molecule": {"log10_prefactor_per_second_at_250_C": 14.5, "arrhenius_activation_energy_eV_at_250_C": {"r²SCAN+rVV10": 1.38, "rev-vdW-DF2": 1.24, "optB88-vdW": 1.06}, "log10_rate_constant_per_second": {"r²SCAN+rVV10": [-2.0, 1.2, 3.3, 4.9], "rev-vdW-DF2": [-0.3, 2.5, 4.4, 5.8], "optB88-vdW": [1.9, 4.3, 5.9, 7.1], "spread": [3.9, 3.1, 2.6, 2.2]}}, "log10_reverse_rate_constant_per_second": {"r²SCAN+rVV10": [-18.6, -12.3, -8.0, -4.9], "rev-vdW-DF2": [-15.4, -9.7, -5.8, -3.0], "optB88-vdW": [-14.0, -8.5, -4.8, -2.2], "spread": [4.6, 3.8, 3.2, 2.7]}, "log10_chance_that_a_colliding_molecule_reacts_before_it_leaves": {"r²SCAN+rVV10": [0.0, 0.0, 0.0, 0.0], "rev-vdW-DF2": [0.0, 0.0, 0.0, 0.0], "optB88-vdW": [0.0, 0.0, 0.0, 0.0], "spread": [0.0, 0.0, 0.0, 0.0]}, "log10_rate_per_site_per_second": {"r²SCAN+rVV10": [-2.0, 1.2, 3.3, 4.0], "rev-vdW-DF2": [-0.3, 2.5, 3.9, 4.0], "optB88-vdW": [1.9, 3.9, 4.1, 4.0], "spread": [3.9, 2.7, 0.8, 0.0]}}]}, "notes_on_the_results": {"doubts": ["The bound molecule comes within 2.3 Å of its periodic image, so its energy includes that contact.", "The bound molecule has a bond far longer than in the gas (Ru–C, by 91%), so it's only loosely called whole. Its binding, and the barriers that count from it, are those of a molecule that has already opened or partly come apart."]}, "run_times": ["placing of the adsorbate's starts, by geometry alone: 5 s on 4 vCPUs (AMD EPYC).", "relaxations with a learned potential, and not DFT, 2 runs (103 atoms): 1 to 48 s each on one shared H100.", "anneals by molecular dynamics, and relaxations with a learned potential, and not DFT, 2 runs (103 atoms): 43 to 51 s each on one shared H100.", "search for poses with the learned potential PET-MAD-S 1.6.0 and D3 (103 atoms): 1,305 s on 16 vCPUs (AMD EPYC).", "r²SCAN+rVV10 relaxation, with the learned potential PET-MAD choosing the steps, 8 runs (64 to 103 atoms): 97 to 913 s each on 16 vCPUs (AMD EPYC, Intel Xeon).", "r²SCAN+rVV10 single point, with a search for lower electronic states, 7 runs (64 to 103 atoms): 633 to 1,741 s each on 16 vCPUs (AMD EPYC, Intel Xeon).", "r²SCAN+rVV10 relaxation of a molecule in the DFT code, with the learned potential PET-MAD choosing the steps (39 atoms): 51 s on 16 vCPUs (AMD EPYC).", "r²SCAN+rVV10 single point of a molecule in the DFT code, with a search for lower electronic states (39 atoms): 48 s on 16 vCPUs (AMD EPYC).", "search for the step's paths with the learned potential PET-MAD and D3(BJ), 3 runs (103 atoms): 1,801 to 14,231 s each on 16 vCPUs (AMD EPYC).", "r²SCAN+rVV10 search for saddles and their ends in the DFT code, with the learned potential PET-MAD choosing the steps, 2 runs (103 atoms): 6,361 to 12,049 s each on 16 vCPUs (AMD EPYC).", "search for the lowest product with the learned potential PET-MAD and D3(BJ) (103 atoms): 819 s on 16 vCPUs (AMD EPYC).", "r²SCAN+rVV10 search near a path's top in the DFT code, with the learned potential PET-MAD choosing the steps (103 atoms): 2,790 s on 16 vCPUs (AMD EPYC).", "rev-vdW-DF2 single point, with a search for lower electronic states, 4 runs (64 to 103 atoms): 241 to 631 s each on 16 vCPUs (AMD EPYC).", "optB88-vdW single point, with a search for lower electronic states, 4 runs (64 to 103 atoms): 293 to 568 s each on 16 vCPUs (AMD EPYC).", "RPBE single point, with a search for lower electronic states, 4 runs (64 to 103 atoms): 235 to 556 s each on 16 vCPUs (AMD EPYC).", "rev-vdW-DF2 single point of a molecule in the DFT code, with a search for lower electronic states (39 atoms): 24 s on 16 vCPUs (AMD EPYC).", "optB88-vdW single point of a molecule in the DFT code, with a search for lower electronic states (39 atoms): 28 s on 16 vCPUs (AMD EPYC).", "RPBE single point of a molecule in the DFT code, with a search for lower electronic states (39 atoms): 15 s on 16 vCPUs (AMD EPYC).", "r²SCAN+rVV10 force constants by finite differences in the DFT code, 10 runs (39 to 103 atoms): 2,257 to 8,380 s each on 16 vCPUs (AMD EPYC, Intel Xeon)."]}